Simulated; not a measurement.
{"formula": "LaYAg2Sn2", "space_group": "P3m1", "property": "relaxed structure and formation energy", "method": {"name": "r²SCAN", "program": "dft", "known_error": "On alloys and other crystals with few anions or none in our tests, it missed measured formation enthalpies by 0.05 eV per atom and volumes by 1.5% on average. Its competing phases and elements may have used any of our builds. Put on one zero, their energies agreed within 0.13 meV per atom in nine of ten, but about one magnetic run in fifty ended in another state."}, "notes": ["A learned potential took the relaxation's first steps, and DFT finished it. No distortion of lower symmetry was looked for, except any that an order of spins or orbitals brings, so the crystal may be unstable against one.", "The values with spin–orbit coupling rest on a further run, with no atom moved. All the others leave it out.", "The hull is built from a list of measured and predicted phases of these elements, in the same method. Most of those were relaxed by a learned potential and then loosely by DFT, which in a few left the potential's cell as it was.", "In our tests the cohesive energies of 22 transition metals missed by 0.4 eV per atom on average, and a compound carries its elements' errors in proportion.", "The states at the Fermi level are averaged over about 0.1 eV.", "A label such as Ag1 counts that element's sites, in the structure's order.", "Our list of phases has no other structure of this formula, so none was compared.", "r²SCAN puts grey tin, the reference for Sn, about 0.1 eV per atom too far below white tin, the metal (against the real difference in Mehl et al., arXiv:2010.07168). So a metal's formation energy can be about 0.1 eV too high for each Sn atom, as our fit to measured intermetallics also finds, with a wide scatter. That changes its energy above the hull only where elemental Sn is a competing phase."], "structure": {"cell": {"a": 4.753, "c": 7.761}, "sites": [["La", "1a", 0, 0, 0], ["Y", "1a", 0, 0, 0.4971], ["Ag", "1b", "1/3", "2/3", 0.3199], ["Ag", "1c", "2/3", "1/3", 0.7715], ["Sn", "1b", "1/3", "2/3", 0.7092], ["Sn", "1c", "2/3", "1/3", 0.229]], "relaxed_in": "r²SCAN", "before_relaxation": {"source": "a calculated one from the Open Quantum Materials Database", "space_group": "P3m1", "cell": {"a": 4.781, "c": 7.592}, "sites": [["La", "1a", 0, 0, 0], ["Y", "1a", 0, 0, 0.498], ["Ag", "1b", "1/3", "2/3", 0.3138], ["Ag", "1c", "2/3", "1/3", 0.7788], ["Sn", "1b", "1/3", "2/3", 0.7126], ["Sn", "1c", "2/3", "1/3", 0.2272]]}}, "values": {"formation_energy_eV_per_atom": -0.694, "energy_above_hull_meV_per_atom": 1, "cohesive_energy_eV_per_atom": 4.08, "band_gap_eV": 0.0, "states_at_fermi_level_per_eV_per_atom": 0.12, "unenhanced_sommerfeld_coefficient_mJ_per_K2_per_mol_of_atoms": 0.28, "density_g_per_cm3": 7.45, "volume_Å3_per_atom": 25.31, "magnetic_order": "none", "formation_energy_with_spin_orbit_eV_per_atom": -0.696, "band_gap_with_spin_orbit_eV": 0.0, "states_at_fermi_level_with_spin_orbit_per_eV_per_atom": 0.12, "dimensions_of_bonding": 3, "is_polar": true, "nearest_neighbours_Å": {"Ag–Sn": 2.79, "Y–Ag": 3.07, "La–Ag": 3.27}, "neighbours": {"La": "6 Ag (3 at 3.27 and 3 at 3.70 Å), 6 Sn (3 at 3.27 and 3 at 3.55 Å) and 2 Y at 3.86 and 3.90 Å", "Y": "6 Ag (3 at 3.07 and 3 at 3.47 Å), 6 Sn (3 at 3.20 and 3 at 3.44 Å) and 2 La at 3.86 and 3.90 Å", "Ag1": "4 Sn (3 at 2.83 and 1 at 3.02 Å), 3 Y at 3.07 Å and 3 La at 3.70 Å", "Ag2": "4 Sn (3 at 2.79 and 1 at 3.55 Å), 3 La at 3.27 Å and 3 Y at 3.47 Å", "Sn1": "4 Ag (3 at 2.79 and 1 at 3.02 Å), 3 Y at 3.20 Å and 3 La at 3.55 Å", "Sn2": "4 Ag (3 at 2.83 and 1 at 3.55 Å), 3 La at 3.27 Å and 3 Y at 3.44 Å"}, "lowest_mixture_of_other_formulas": [{"formula": "LaAgSn", "space_group": "P6_3mc", "share_of_atoms": 0.5, "formation_energy_eV_per_atom": -0.722, "structure_is_by_analogy": true}, {"formula": "YAgSn", "space_group": "P6_3mc", "share_of_atoms": 0.5, "formation_energy_eV_per_atom": -0.666, "structure_is_from": "the Materials Project"}], "energy_above_that_mixture_meV_per_atom": 1}, "notes_on_the_results": {"notes": ["The formation energy is relative to double hcp La, hcp Y (ferromagnetic in r²SCAN, unlike the real metal; the moments lower that metal by about 40 meV per Y atom), fcc Ag and grey Sn.", "No lower state came from starting with parallel spins.", "It has no gap, as the valence and conduction bands overlap, by at least 0.62 eV.", "With spin–orbit coupling it has no gap, as the valence and conduction bands overlap by at least 0.66 eV. Without it there is none, as they overlap by at least 0.62 eV. The two overlaps come from different k-points, so a change in them needn't all be the coupling's."]}, "run_times": {"relaxation_and_ground_state": ["The learned potential PET-MAD, first guess at the structure, which DFT may not use (6 atoms): 12 s on 4 vCPUs (AMD EPYC).", "r²SCAN single point, 5 runs (6 atoms): from 13 s (288 k-points, light settings) to 24 s (756 k-points) on 4 vCPUs (AMD EPYC), summing to 94 s.", "r²SCAN relaxation (6 atoms, 288 k-points, 7 steps): 28 s on 4 vCPUs (AMD EPYC).", "r²SCAN single point with band energies, 3 runs (6 atoms, 320 k-points): from 15 s (bands at 11 k-points) to 32 s (bands at 190 k-points) on 4 vCPUs (AMD EPYC), summing to 65 s.", "r²SCAN single point with band energies (6 atoms, 320 k-points, bands at 627 k-points): 17 s on 16 vCPUs (AMD EPYC).", "r²SCAN single point with density of states (6 atoms, 144 k-points, 1,152-point k-mesh for the density of states): 16 s on 4 vCPUs (AMD EPYC).", "r²SCAN+SOC single point with density of states (6 atoms, 144 k-points, 1,152-point k-mesh for the density of states): 24 s on 16 vCPUs (AMD EPYC).", "r²SCAN+SOC single point with band energies (6 atoms, 144 k-points, bands at 9 k-points): 35 s on 4 vCPUs (AMD EPYC).", "Together these used 28 vCPU-minutes."]}}